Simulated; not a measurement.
{"formula": "Sr2Ag2TeSF2", "space_group": "P4mm", "property": "large polarons", "method": {"name": "r²SCAN, by Fröhlich's model and Feynman's solution of it, from the band masses, the Born charges and the vibrations at Γ", "program": "dft", "known_error": "In our tests on six simple semiconductors and halides, the electrons' coupling lay within 20% of the value that follows from measurements in five (listed by Devreese, arXiv:cond-mat/0004497) and was half of it in CuCl (whose measured phonon we took from memory), and holes, edges of d or f bands and compounds of Pb, Bi or Po weren't tested."}, "notes": ["Spin–orbit coupling is left out. Where an edge is made of the levels of Te, other than s levels, it can change that carrier's mass severalfold, and the other values change with the mass.", "Masses are in electron masses, at the polar phonons' energy from each band edge, and α is the Fröhlich coupling. The model leaves out short-range forces, which can trap a carrier whatever its α.", "The remaining notes are on the crystal's structure and ground state.", "r²SCAN puts Cu's and Ag's filled d levels too high, so such a compound's gap is typically 0.6 to 1.1 eV too narrow, and can close.", "With spin–orbit coupling a gap in r²SCAN is usually too narrow, so it needn't be nearer the real one than the gap without."], "caution": "Some of these results are doubtful; see the notes after them.", "values": {"electron_frohlich_coupling": 1.73, "electron_polaron_binding_meV": 47, "electron_polaron_mass_m_e": 0.46, "hole_frohlich_coupling": null, "hole_polaron_binding_meV": null, "hole_polaron_mass_m_e": null, "mean_longitudinal_polar_phonon_meV": 27}, "structure": {"cell": {"a": 4.198, "c": 9.432}, "sites": [["Ag", "2c", 0.5, 0, 0], ["Sr", "1a", 0, 0, 0.32], ["Sr", "1b", 0.5, 0.5, 0.6077], ["Te", "1a", 0, 0, 0.7892], ["S", "1b", 0.5, 0.5, 0.181], ["F", "2c", 0.5, 0, 0.4672]], "relaxed_in": "r²SCAN", "starting_structure": "a calculated one from the Open Quantum Materials Database"}, "ground_state": {"method": "r²SCAN", "program": "dft", "energy_above_hull_meV_per_atom": 44, "magnetic_order": "none"}, "notes_on_the_results": {"notes": ["ε∞ is 5.21 and ε₀ is 15.8, and 1/ε∞ − 1/ε₀, as a mean over directions, is 0.129. The longitudinal polar modes that screen most lie between 13 and 42 meV. One mean stands for them only roughly.", "Electrons, at Γ: the conductivity mass is 0.33, and α uses ⟨√m⟩² = 0.33. Summed over the polar modes, α is 1.73, and with a mean phonon of 27 meV the length √(ħ/2mω) is 20.7 Å. The polaron is bound by 47.5 meV, and its mass is 0.46.", "Holes, at Γ: their bands are flat in some direction, so they have no mass, and the model doesn't apply.", "With so narrow a calculated gap, ε∞ and a light band's mass can be far off, and the polarons' values with them."]}, "run_times": {"this_property": ["r²SCAN DFPT Γ-point phonons, permittivity and Born charges with their ground state (8 atoms, 128 k-points, 432-point k-mesh for the density and further k-points of its own for the field's response): 58 s on 16 vCPUs (Intel Xeon).", "r²SCAN single point with band energies, 4 runs (8 atoms, 64 k-points): from 9 s (bands at 4 k-points) to 19 s (bands at 49 k-points) on 4 vCPUs (Intel Xeon), summing to 59 s.", "Together these used 19 vCPU-minutes."]}}